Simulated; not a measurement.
{"formula": "MgGaAlS4", "space_group": "I-4", "property": "Seebeck coefficient against doping and temperature", "of": {"carriers": "electrons"}, "method": {"name": "Boltzmann equation at a constant relaxation time, on r²SCAN's bands with spin–orbit coupling", "program": "The DFT code and BoltzTraP2 26.3.1", "known_error": "In our only tests with gaps over 1 eV in r²SCAN, on three oxides and TiCoSb, whose gaps reach 2.2 eV, it fell short of all 14 measured coefficients, typically by a third."}, "notes": ["BoltzTraP2 interpolated the bands from 274 k-points that symmetry leaves distinct, and misses further points near the edges by about 1 meV.", "Each mass is that of one parabolic band with as many electrons and the same conductivity or Seebeck coefficient.", "The values without an axis are for grains of all orientations side by side.", "While one sign of carrier conducts, the coefficient depends on how the relaxation time changes with energy, and not on its length. The second set of values has scattering in proportion to the density of states, which in doped crystals missed measurements by more, nearly always falling short, and sometimes had the wrong sign.", "Doping only moves the Fermi level in the static crystal's bands, which is crude at 10²¹ per cm³. Phonon drag and polarons are left out, and whether the crystal can be so doped or so heated isn't calculated.", "The remaining notes are on the crystal's structure and ground state.", "The gap in r²SCAN is typically 20 to 30% too narrow, by our tests."], "caution": "Some of these results are doubtful; see the notes after them.", "structure": {"cell": {"a": 5.52, "c": 10.179}, "sites": [["Mg", "2a", 0, 0, 0], ["Ga", "2b", 0, 0, 0.5], ["Al", "2c", 0, 0.5, 0.25], ["S", "8g", 0.2314, 0.242, 0.3676]], "relaxed_in": "r²SCAN", "starting_structure": "a calculated one, made by putting other elements into a structure from the Materials Project or the Crystallography Open Database and relaxing it with the learned potential PET-OMat"}, "values": {"net_doping_per_cm3": [1e+18, 1e+19, 1e+20, 1e+21], "seebeck_coefficient_microvolt_per_K": {"300 K": [-357, -172, -69, -53], "600 K": [-478, -289, -160, -101], "900 K": [-599, -406, -244, -139]}, "seebeck_coefficient_with_scattering_by_density_of_states_microvolt_per_K": {"300 K": [-302, -125, 1, -2], "600 K": [-393, -200, -37, 17], "900 K": [-466, -270, -92, 11]}, "seebeck_coefficient_by_axis_microvolt_per_K": {"a": {"300 K": [-356, -172, -67, -57], "600 K": [-477, -288, -160, -109], "900 K": [-602, -408, -249, -148]}, "c": {"300 K": [-358, -174, -74, -43], "600 K": [-482, -292, -161, -78], "900 K": [-592, -398, -232, -112]}}, "conductivity_over_relaxation_time_1e18_per_ohm_m_s": {"300 K": [0.078, 0.76, 6.1, 37], "600 K": [0.067, 0.65, 5.4, 34], "900 K": [0.05, 0.5, 4.4, 30]}, "conductivity_over_relaxation_time_by_axis_1e18_per_ohm_m_s": {"a": {"300 K": [0.087, 0.84, 6.7, 40], "600 K": [0.074, 0.72, 5.9, 38], "900 K": [0.056, 0.55, 4.8, 34]}, "c": {"300 K": [0.061, 0.6, 5.0, 31], "600 K": [0.053, 0.52, 4.4, 26], "900 K": [0.04, 0.39, 3.5, 22]}}, "fermi_level_above_the_conduction_band_bottom_eV": {"300 K": [-0.04, 0.03, 0.19, 0.38], "600 K": [-0.15, -0.02, 0.15, 0.36], "900 K": [-0.3, -0.12, 0.08, 0.32]}, "conductivity_mass_in_electron_masses": {"300 K": [0.36, 0.37, 0.46, 0.76], "600 K": [0.42, 0.43, 0.53, 0.84], "900 K": [0.56, 0.57, 0.64, 0.94]}, "seebeck_mass_in_electron_masses": {"300 K": [0.34, 0.35, 0.51, 1.8], "600 K": [0.45, 0.47, 0.73, 1.8], "900 K": [0.76, 0.78, 1.0, 1.8]}, "highest_power_factor_over_relaxation_time_1e10_W_per_m_K2_s": {"300 K": 11, "600 K": 34, "900 K": 58}, "doping_at_that_power_factor_per_cm3": {"300 K": 7e+20, "600 K": 1e+21, "900 K": 1e+21}, "seebeck_coefficient_at_that_power_factor_microvolt_per_K": {"300 K": -63, "600 K": -101, "900 K": -139}, "with_a_coefficient_of_at_least_100_microvolt_per_K": {"highest_power_factor_over_relaxation_time_1e10_W_per_m_K2_s": {"300 K": 2.4}, "doping_at_that_power_factor_per_cm3": {"300 K": 2e+19}, "seebeck_coefficient_at_that_power_factor_microvolt_per_K": {"300 K": -129}}, "gap_of_these_bands_eV": 3.65}, "ground_state": {"method": "r²SCAN", "program": "dft", "energy_above_hull_meV_per_atom": 8, "magnetic_order": "none"}, "notes_on_the_results": {"notes": ["The bands have a gap of 3.65 eV, against a gap of 3.65 eV without spin–orbit coupling.", "Within 0.3 eV of their bottom, the conduction bands have minima at Γ (one valley), at Γ (one valley, 0.24 eV higher), at the zone-boundary point k = (0, 0, 1) (one valley, 0.24 eV higher) and at the zone-boundary point k = (0.5, 0.5, 0) (2 valleys, 0.25 eV higher). Here k is in the reciprocal axes of the conventional cell. Valleys with a barrier of under 15 meV between them count as one.", "The highest power factor is sought among the dopings of 10¹⁷ to 10²¹ per cm³ that give the coefficient the carriers' own sign, and leave the Fermi level within 0.5 eV of the gap. At 600 and 900 K it is still rising at one of those limits. At 300 K its coefficient is under 100 μV/K in size, so the carriers' own conduction of heat would leave a poor thermoelectric."]}, "run_times": {"this_property": ["r²SCAN+SOC single point with band energies, 3 runs (7 atoms, 4×4×4 k-mesh): from 13 s (bands at 39 k-points) to 35 s (bands at 206 k-points) on 16 vCPUs (Intel Xeon), summing to 65 s.", "BoltzTraP2, band interpolation and Boltzmann transport (7 atoms, 18 bands, 274 irreducible k-points): 8 s on 4 vCPUs (AMD EPYC).", "BoltzTraP2, band interpolation and search for valleys (7 atoms, 18 bands, 274 irreducible k-points): 4 s on 4 vCPUs (AMD EPYC).", "Together these used 18 vCPU-minutes."]}}